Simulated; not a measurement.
{"material": "amorphous In₆₈Ga₂₀Zn₁₂ oxide", "family": "amorphous oxide semiconductors", "design": {"base": "In", "second": "Zn", "second_percent": 12, "third": "Ga", "third_percent": 20, "fourth": null, "fourth_percent": 0}, "nominal_atomic_percent": {"Ga": 8.2, "In": 27.87, "O": 59.02, "Zn": 4.92}, "method": "One cell of this glass, which learned potentials quenched from the melt and DFT then relaxed. One cell's values scatter about the glass's. Springs kept the hot anions from pairing. So fast a quench leaves more disorder than a real glass has, and the composition may really crystallise or unmix. VASP then calculated the cells in r²SCAN+rVV10 at one k-point, without spin. A cell counts as relaxed if no force is over 0.15 eV/Å. A learned potential proposes how the ions follow a strain or a field, and directions in which it slides are pinned. That can leave one cell's modulus a fifth too high. The moduli are Voigt's averages, an upper bound. Neighbours are counted within 1.32 times the cation's usual distance to its three nearest anions, and their means are over the cations. The mean bond length averages each kind of bond's median. The formation energy is from the elements' crystals and molecules, whose runs had their own cutoff and k-meshes, with no correction. The electrons' responses are plain r²SCAN's. The spectrum is of independent electrons on a finer mesh, with the empty bands raised by HSE06's shift. Tauc's line is fitted where α is 30,000 to 200,000 per cm, and no gap is given where it ends well below the cells' lowest transitions. The index is at 633 nm, from ε∞ in a finite field, with that spectrum's dispersion.", "check_against_measurements": {"summary": "Against measurements on dense films and bulk glasses of oxides and oxynitrides, this method's mean error, and its root-mean-square error in a change, were: density 1% low and 5% (45 cases); Young's modulus 18% low and 21% (29 cases); index 1% high and 3% (34 cases); dielectric constant κ 3% low and 37% (76 cases); Tauc gap 13% low and 23% (31 cases, and 1 with no value). Over amorphous materials of all sorts, they were 1% high and 2% for 50 bond lengths, and 1% high and 13% for 53 coordination numbers. No formation energy or thermal conductivity was compared.", "properties": {"density": {"bar": "met", "least_change_taken_as_resolved": "12%"}, "Young's modulus": {"bar": "missed, with an error in a change of 21% (23% among films), against a bar of 11% and 64% for predicting no change", "least_change_taken_as_resolved": "26%"}, "refractive index": {"bar": "missed, with an error in a change of 4.1% among films, against a bar of 3.5% and 19% for predicting no change", "least_change_taken_as_resolved": "7%"}, "dielectric constant κ": {"bar": "missed, with an error in a change of 37% (45% among films), against a bar of 15% and 90% for predicting no change", "least_change_taken_as_resolved": "57%"}, "mean bond length": {"bar": "missed, with an error in a change of 2.7% among films, against a bar of 2% and 22% for predicting no change", "least_change_taken_as_resolved": "4%"}, "mean coordination number": {"bar": "missed, with an error in a change of 13% (15% among films), against a bar of 10% and 69% for predicting no change", "least_change_taken_as_resolved": "17%"}}}, "atoms_in_the_cell": {"Ga": 8, "In": 28, "O": 59, "Zn": 5}, "density_g_per_cm3": 6.6, "youngs_modulus_gpa": 127.171, "mean_coordination": 5.463, "mean_bond_length_angstrom": 2.11, "formation_energy_ev_per_atom": -1.817, "bulk_modulus_gpa": 125.552, "shear_modulus_gpa": 47.766, "failures": [], "structure_from_the_learned_potential": {"cubic_cell_side_angstrom": 10.845, "positions_angstrom": {"Ga": [[0.307, 1.825, 10.283], [1.376, 6.355, 9.658], [6.684, 6.946, 10.364], [3.721, 7.329, 4.761], [6.927, 9.623, 0.739], [8.947, 6.0, 7.328], [1.004, 9.932, 4.803], [9.779, 10.568, 1.569]], "In": [[2.284, 3.914, 0.654], [3.307, 2.754, 8.46], [1.259, 9.986, 9.605], [9.192, 1.699, 4.785], [8.962, 8.076, 3.73], [0.711, 1.153, 7.051], [9.177, 9.733, 6.706], [0.781, 7.339, 1.73], [7.804, 1.934, 2.207], [9.451, 7.8, 9.796], [9.721, 4.552, 10.669], [3.708, 6.382, 7.965], [4.527, 6.568, 1.852], [0.481, 4.308, 7.743], [7.134, 4.779, 4.653], [6.044, 9.627, 3.81], [2.576, 3.764, 4.976], [4.155, 0.988, 0.89], [10.224, 4.776, 3.93], [6.29, 4.6, 7.761], [3.709, 9.901, 6.816], [6.168, 0.462, 8.72], [5.775, 1.581, 5.686], [0.966, 6.957, 5.671], [6.545, 7.953, 7.006], [4.18, 8.884, 9.975], [6.071, 3.459, 10.838], [8.464, 2.504, 7.939]], "O": [[8.613, 3.447, 3.802], [2.737, 7.732, 2.092], [10.469, 8.569, 5.281], [10.199, 8.873, 2.164], [10.375, 0.19, 5.442], [1.632, 6.341, 7.621], [0.035, 0.167, 0.162], [0.69, 5.632, 0.546], [5.966, 6.6, 8.664], [2.878, 10.183, 0.213], [1.91, 4.343, 9.406], [7.426, 8.985, 2.455], [2.338, 8.542, 5.162], [10.269, 5.431, 6.118], [5.074, 7.655, 3.635], [7.603, 8.914, 5.357], [2.745, 9.155, 8.429], [4.903, 10.551, 5.262], [4.512, 7.599, 6.444], [3.39, 4.851, 2.086], [10.355, 5.87, 8.98], [10.101, 2.936, 9.245], [2.783, 2.158, 1.988], [6.654, 2.56, 9.062], [7.778, 0.549, 7.327], [5.92, 4.875, 3.061], [4.476, 10.577, 2.619], [8.456, 6.067, 3.425], [7.639, 8.69, 10.13], [7.239, 1.017, 4.154], [8.11, 0.247, 0.914], [0.808, 3.269, 4.003], [8.244, 4.634, 8.387], [0.365, 2.982, 0.855], [8.737, 7.818, 7.756], [2.74, 5.794, 5.076], [5.603, 10.675, 10.632], [6.914, 3.25, 6.186], [10.616, 10.353, 8.111], [3.201, 6.873, 9.94], [8.44, 6.325, 0.171], [4.296, 4.425, 7.536], [0.563, 8.073, 10.332], [8.102, 3.642, 0.899], [5.481, 9.402, 8.148], [4.054, 2.781, 10.426], [4.563, 1.239, 7.528], [9.85, 1.171, 2.748], [7.281, 6.027, 6.295], [2.175, 0.229, 5.871], [5.895, 5.48, 0.443], [1.892, 3.042, 6.833], [0.29, 6.56, 3.607], [4.159, 2.496, 4.516], [5.773, 2.267, 1.686], [1.648, 1.35, 9.05], [5.504, 8.069, 0.569], [1.621, 10.727, 3.238], [10.022, 2.611, 6.576]], "Zn": [[0.916, 1.835, 2.583], [7.498, 5.38, 1.817], [4.567, 3.433, 2.768], [3.363, 0.689, 4.033], [2.816, 9.6, 2.126]]}}, "structure_relaxed_by_dft": {"cubic_cell_side_angstrom": 10.827, "positions_angstrom": {"Ga": [[0.309, 1.821, 10.276], [1.378, 6.337, 9.64], [6.68, 6.947, 10.339], [3.723, 7.332, 4.717], [6.904, 9.619, 0.732], [8.942, 5.991, 7.321], [0.989, 9.911, 4.786], [9.748, 10.54, 1.569]], "In": [[2.276, 3.909, 0.66], [3.303, 2.755, 8.439], [1.264, 9.965, 9.588], [9.156, 1.692, 4.793], [8.937, 8.067, 3.722], [0.713, 1.152, 7.04], [9.161, 9.708, 6.695], [0.798, 7.326, 1.729], [7.79, 1.94, 2.2], [9.447, 7.809, 9.78], [9.699, 4.55, 10.646], [3.696, 6.389, 7.932], [4.539, 6.547, 1.855], [0.476, 4.293, 7.718], [7.123, 4.774, 4.645], [6.053, 9.646, 3.805], [2.57, 3.757, 4.953], [4.138, 0.991, 0.887], [10.204, 4.755, 3.895], [6.277, 4.595, 7.748], [3.696, 9.866, 6.796], [6.16, 0.452, 8.706], [5.76, 1.576, 5.689], [0.967, 6.933, 5.646], [6.535, 7.944, 6.985], [4.175, 8.857, 9.958], [6.055, 3.459, 10.823], [8.444, 2.497, 7.939]], "O": [[8.585, 3.434, 3.796], [2.751, 7.699, 2.151], [10.439, 8.538, 5.27], [10.188, 8.846, 2.165], [10.347, 0.188, 5.439], [1.623, 6.332, 7.601], [0.018, 0.153, 0.154], [0.686, 5.613, 0.555], [5.95, 6.592, 8.643], [2.87, 10.152, 0.219], [1.896, 4.324, 9.388], [7.438, 8.997, 2.445], [2.329, 8.528, 5.139], [10.249, 5.408, 6.09], [5.109, 7.659, 3.615], [7.591, 8.906, 5.343], [2.734, 9.107, 8.407], [4.884, 10.536, 5.254], [4.507, 7.605, 6.414], [3.376, 4.847, 2.091], [10.332, 5.867, 8.958], [10.078, 2.929, 9.235], [2.781, 2.158, 1.996], [6.634, 2.551, 9.051], [7.767, 0.546, 7.307], [5.897, 4.877, 3.062], [4.477, 10.566, 2.61], [8.439, 6.061, 3.42], [7.634, 8.699, 10.097], [7.208, 1.002, 4.147], [8.088, 0.273, 0.888], [0.802, 3.251, 3.997], [8.227, 4.628, 8.396], [0.356, 2.974, 0.876], [8.721, 7.814, 7.744], [2.756, 5.784, 5.073], [5.574, 10.664, 10.61], [6.913, 3.24, 6.183], [10.606, 10.315, 8.093], [3.211, 6.84, 9.934], [8.44, 6.334, 0.172], [4.284, 4.424, 7.515], [0.579, 8.058, 10.327], [8.089, 3.649, 0.897], [5.47, 9.383, 8.136], [4.04, 2.785, 10.408], [4.55, 1.236, 7.521], [9.813, 1.156, 2.762], [7.269, 6.016, 6.287], [2.168, 0.227, 5.858], [5.886, 5.476, 0.438], [1.893, 3.033, 6.812], [0.306, 6.53, 3.595], [4.16, 2.493, 4.521], [5.764, 2.261, 1.682], [1.656, 1.342, 9.042], [5.503, 8.062, 0.576], [1.603, 10.704, 3.215], [10.001, 2.614, 6.571]], "Zn": [[0.906, 1.816, 2.581], [7.486, 5.383, 1.812], [4.558, 3.42, 2.768], [3.348, 0.687, 4.033], [2.825, 9.571, 2.134]]}}, "run_times": ["melt and quench on the learned potential PET-MAD-S 1.6 (with VASP's single points, to correct its pressure), 6 runs (100 atoms): 2,601 to 5,633 s each on 16 vCPUs (AMD EPYC, Intel Xeon).", "r²SCAN+rVV10 relaxation in VASP, 6 runs (100 atoms): 2,373 to 7,822 s each on 16 vCPUs (AMD EPYC, Intel Xeon).", "r²SCAN response to a field in VASP, 4 runs (100 atoms): 1,446 to 3,625 s each on 16 vCPUs (AMD EPYC, Intel Xeon).", "r²SCAN+rVV10 force constants in VASP, 4 runs (100 atoms): 1,786 to 2,514 s each on 16 vCPUs (AMD EPYC).", "r²SCAN+rVV10 elastic constants in VASP, 6 runs (100 atoms): 2,202 to 4,096 s each on 16 vCPUs (AMD EPYC, Intel Xeon).", "HSE06 levels in VASP, 4 runs (100 atoms): 411 to 457 s each on 16 vCPUs (AMD EPYC, Intel Xeon).", "r²SCAN optical spectrum in VASP, 4 runs (100 atoms): 2,112 to 2,553 s each on 16 vCPUs (AMD EPYC)."]}